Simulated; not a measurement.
{"formula": "Rb3BeCl5", "space_group": "I4/mcm", "property": "spin–orbit splittings at the band edges", "method": {"name": "r²SCAN with spin–orbit coupling", "program": "dft", "known_error": "In our tests on 11 semiconductors with no atom heavier than tellurium, r²SCAN's split-off energies were typically 5% under the measured ones (in Carrier and Wei, arXiv:cond-mat/0403409), while its gaps are usually too narrow, and its spin splittings have had only one test against measurement (Sakano et al., arXiv:1205.3005)."}, "notes": ["The bands, and so the gap, were made self-consistent with spin–orbit coupling, with no atom moved.", "The crystal has an inversion, which with time reversal keeps every level twofold, so no band's spins are split.", "Coordinates of k are in the reciprocal axes of the conventional cell.", "The remaining notes are on the crystal's structure and ground state.", "The gap of a halide in r²SCAN+rVV10 is typically 25 to 35% too narrow, by our tests."], "values": {"r²SCAN_gap_without_the_coupling_eV": 5.99, "r²SCAN_gap_with_the_coupling_eV": 5.98, "valence_top_at": "zone-boundary point k = (0, 0, 1)", "conduction_bottom_at": "Γ", "valence_spin_splitting_meV": 0, "valence_spin_splitting_coefficient_α_eV_Å": 0, "conduction_spin_splitting_meV": 0, "conduction_spin_splitting_coefficient_α_eV_Å": 0}, "structure": {"cell": {"a": 8.672, "c": 13.314}, "sites": [["Rb", "4a", 0, 0, 0.25], ["Rb", "8h", 0.1654, 0.6654, 0], ["Be", "4b", 0, 0.5, 0.25], ["Cl", "4c", 0, 0, 0], ["Cl", "16l", 0.1342, 0.6342, 0.3391]], "relaxed_in": "r²SCAN+rVV10", "starting_structure": "a calculated one from the Alexandria database"}, "ground_state": {"method": "r²SCAN+rVV10", "program": "dft", "energy_above_hull_meV_per_atom": 0, "magnetic_order": "none"}, "notes_on_the_results": {"notes": ["Without the coupling, neither edge is a threefold level that lies clear of the other bands, so no split-off energy is given."]}, "run_times": {"this_property": ["r²SCAN single point, 2 runs (18 atoms): 9 s (3×3×3 k-mesh) and 11 s (75 k-points) on 4 vCPUs.", "r²SCAN single point with band energies (18 atoms, 3×3×3 k-mesh, bands at 37 k-points): 6 s on 16 vCPUs (AMD EPYC).", "r²SCAN single point with band energies (18 atoms, 3×3×3 k-mesh, bands at 13 k-points): 13 s on 4 vCPUs (Intel Xeon).", "r²SCAN+SOC single point with band energies (18 atoms, 3×3×3 k-mesh, with a search for the band edges over many further k-points): 13 s on 16 vCPUs (AMD EPYC).", "Together these used 7.3 vCPU-minutes."]}}